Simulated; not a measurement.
{"material": "amorphous Zn₅₅Si₂₆Sn₁₉ oxide", "family": "amorphous oxide semiconductors", "design": {"base": "Zn", "second": "Sn", "second_percent": 19, "third": "Si", "third_percent": 26, "fourth": null, "fourth_percent": 0}, "nominal_atomic_percent": {"O": 59.18, "Si": 10.61, "Sn": 7.76, "Zn": 22.45}, "method": "One cell of this glass, which learned potentials quenched from the melt and DFT then relaxed. One cell's values scatter about the glass's. Springs kept the hot anions from pairing. So fast a quench leaves more disorder than a real glass has, and the composition may really crystallise or unmix. VASP then calculated the cells in r²SCAN+rVV10 at one k-point, without spin. A cell counts as relaxed if no force is over 0.15 eV/Å. A learned potential proposes how the ions follow a strain or a field, and directions in which it slides are pinned. That can leave one cell's modulus a fifth too high. The moduli are Voigt's averages, an upper bound. Neighbours are counted within 1.32 times the cation's usual distance to its three nearest anions, and their means are over the cations. The mean bond length averages each kind of bond's median. The formation energy is from the elements' crystals and molecules, whose runs had their own cutoff and k-meshes, with no correction. The electrons' responses are plain r²SCAN's. ε∞ is from our DFT code, by perturbation theory on a 3×3×3 mesh, with the cells as VASP had relaxed them. The ions' part of κ is VASP's, with Born charges from a finite field at one k-point. The spectrum is VASP's, of independent electrons on a 3×3×3 mesh, with the empty bands raised by HSE06's shift. Tauc's line is fitted where α is 30,000 to 200,000 per cm, and no gap is given where it ends well below the cells' lowest transitions. The index is at 633 nm, from our DFT code's ε∞, with that spectrum's dispersion.", "check_against_measurements": {"summary": "Against measurements on dense films and bulk glasses of oxides and oxynitrides, this method's mean error, and its root-mean-square error in a change, were: density 1% low and 5% (45 cases); Young's modulus 18% low and 21% (29 cases); index 1% high and 3% (34 cases); dielectric constant κ 3% low and 37% (76 cases); Tauc gap 13% low and 23% (31 cases, and 1 with no value). Over amorphous materials of all sorts, they were 1% high and 2% for 50 bond lengths, and 1% high and 13% for 53 coordination numbers. No formation energy or thermal conductivity was compared. Those cases had ε∞ from VASP's finite field at one k-point, so the index and κ with our DFT code's ε∞ haven't been compared with measurements.", "properties": {"density": {"bar": "met", "least_change_taken_as_resolved": "12%"}, "Young's modulus": {"bar": "missed, with an error in a change of 21% (23% among films), against a bar of 11% and 64% for predicting no change", "least_change_taken_as_resolved": "26%"}, "refractive index": {"bar": "missed, with an error in a change of 4.1% among films, against a bar of 3.5% and 19% for predicting no change", "least_change_taken_as_resolved": "7%"}, "dielectric constant κ": {"bar": "missed, with an error in a change of 37% (45% among films), against a bar of 15% and 90% for predicting no change", "least_change_taken_as_resolved": "57%"}, "mean bond length": {"bar": "missed, with an error in a change of 2.7% among films, against a bar of 2% and 22% for predicting no change", "least_change_taken_as_resolved": "4%"}, "mean coordination number": {"bar": "missed, with an error in a change of 13% (15% among films), against a bar of 10% and 69% for predicting no change", "least_change_taken_as_resolved": "17%"}}}, "atoms_in_the_cell": {"O": 59, "Si": 10, "Sn": 8, "Zn": 23}, "density_g_per_cm3": 5.004, "youngs_modulus_gpa": 92.807, "mean_coordination": 4.585, "mean_bond_length_angstrom": 1.936, "formation_energy_ev_per_atom": -2.039, "static_dielectric_constant": 11.424, "refractive_index": 1.897, "bulk_modulus_gpa": 93.037, "shear_modulus_gpa": 34.792, "electronic_dielectric_constant": 3.493, "hse06_gap_between_levels_at_gamma_ev": 3.419, "failures": [], "structure_from_the_learned_potential": {"cubic_cell_side_angstrom": 10.718, "positions_angstrom": {"O": [[3.916, 2.739, 6.008], [5.268, 8.381, 1.703], [8.228, 6.548, 5.999], [9.256, 4.551, 0.726], [10.521, 7.365, 0.686], [1.216, 6.521, 4.476], [10.299, 10.443, 2.367], [0.005, 6.198, 6.793], [10.302, 2.933, 2.729], [5.23, 2.203, 2.64], [2.683, 2.319, 3.364], [10.412, 9.802, 9.375], [5.118, 5.537, 2.283], [7.202, 7.063, 0.014], [9.101, 9.392, 4.609], [3.604, 6.047, 10.111], [2.53, 0.272, 9.221], [7.492, 10.431, 9.639], [8.664, 5.242, 8.27], [9.668, 2.874, 6.408], [4.046, 10.2, 3.284], [9.516, 2.417, 8.967], [0.916, 1.481, 7.536], [3.291, 3.21, 8.76], [6.068, 6.19, 4.743], [8.296, 9.151, 1.346], [9.109, 0.518, 7.139], [6.414, 9.024, 4.043], [1.54, 1.958, 0.277], [4.163, 7.642, 3.897], [5.955, 2.383, 0.073], [7.821, 3.774, 2.82], [8.963, 7.731, 8.238], [5.716, 6.577, 7.778], [8.599, 2.042, 0.889], [6.294, 0.109, 1.387], [1.775, 9.164, 4.326], [0.734, 9.477, 6.64], [0.902, 4.976, 9.744], [0.234, 0.634, 4.751], [5.101, 8.711, 9.593], [3.884, 0.896, 0.691], [4.772, 1.022, 7.895], [1.286, 4.098, 5.596], [8.258, 6.58, 2.891], [3.618, 5.067, 4.173], [7.093, 3.721, 5.385], [1.75, 9.991, 0.789], [3.119, 6.315, 6.757], [6.926, 9.362, 6.974], [1.918, 7.726, 9.198], [2.49, 7.27, 1.691], [5.892, 1.075, 5.062], [6.793, 2.845, 8.222], [9.838, 4.888, 4.601], [8.399, 0.939, 3.77], [3.397, 8.939, 7.43], [2.69, 0.449, 5.77], [2.276, 4.423, 1.533]], "Si": [[9.726, 10.682, 3.847], [5.037, 8.921, 3.228], [1.34, 10.298, 5.383], [0.419, 5.45, 5.391], [9.01, 3.337, 1.78], [2.397, 0.596, 0.13], [10.051, 1.802, 7.552], [4.801, 6.098, 3.771], [9.215, 6.464, 7.279], [5.341, 1.394, 1.186]], "Sn": [[6.587, 9.031, 0.229], [8.666, 9.679, 8.221], [1.506, 6.556, 0.044], [4.003, 1.266, 4.328], [1.482, 9.464, 8.453], [7.885, 5.269, 4.301], [2.896, 1.675, 7.52], [3.883, 7.182, 8.429]], "Zn": [[8.061, 3.738, 7.085], [8.799, 6.473, 1.034], [5.173, 9.888, 8.034], [6.511, 7.508, 6.249], [7.003, 2.354, 3.91], [5.825, 2.28, 6.618], [8.296, 0.37, 1.72], [7.304, 10.339, 5.261], [3.923, 3.789, 2.529], [2.013, 5.779, 2.931], [3.151, 4.541, 6.034], [7.735, 1.842, 9.785], [4.455, 6.757, 0.941], [2.534, 7.677, 5.507], [8.171, 8.401, 3.217], [2.235, 3.71, 10.275], [10.584, 2.921, 4.699], [7.069, 6.355, 9.045], [10.343, 9.319, 0.667], [2.15, 9.116, 2.443], [1.322, 2.644, 2.064], [5.088, 2.759, 9.162], [9.896, 4.193, 9.638]]}}, "structure_relaxed_by_dft": {"cubic_cell_side_angstrom": 10.687, "positions_angstrom": {"O": [[3.914, 2.723, 5.968], [5.269, 8.352, 1.718], [8.206, 6.54, 5.982], [9.233, 4.549, 0.721], [10.506, 7.338, 0.682], [1.204, 6.517, 4.488], [10.272, 10.446, 2.346], [0.008, 6.168, 6.803], [10.262, 2.927, 2.721], [5.199, 2.204, 2.651], [2.638, 2.302, 3.344], [10.381, 9.786, 9.35], [5.108, 5.498, 2.279], [7.146, 7.031, 0.02], [9.112, 9.351, 4.598], [3.615, 6.001, 10.076], [2.536, 0.264, 9.178], [7.46, 10.411, 9.62], [8.624, 5.226, 8.257], [9.639, 2.864, 6.381], [4.037, 10.168, 3.279], [9.51, 2.396, 8.95], [0.92, 1.451, 7.495], [3.285, 3.224, 8.696], [6.047, 6.164, 4.729], [8.275, 9.11, 1.335], [9.079, 0.511, 7.101], [6.4, 8.979, 4.081], [1.516, 1.947, 0.242], [4.144, 7.616, 3.903], [5.923, 2.415, 0.092], [7.777, 3.766, 2.808], [8.934, 7.712, 8.236], [5.703, 6.572, 7.739], [8.559, 2.04, 0.882], [6.268, 0.115, 1.388], [1.754, 9.144, 4.299], [0.719, 9.428, 6.616], [0.897, 4.974, 9.676], [0.237, 0.654, 4.741], [5.063, 8.694, 9.567], [3.86, 0.915, 0.694], [4.77, 1.025, 7.885], [1.285, 4.073, 5.595], [8.228, 6.559, 2.878], [3.584, 5.047, 4.158], [7.053, 3.705, 5.374], [1.754, 9.95, 0.778], [3.097, 6.281, 6.761], [6.915, 9.342, 6.962], [1.936, 7.717, 9.204], [2.511, 7.244, 1.691], [5.869, 1.057, 5.052], [6.785, 2.847, 8.208], [9.806, 4.872, 4.597], [8.37, 0.93, 3.777], [3.386, 8.901, 7.372], [2.69, 0.432, 5.757], [2.237, 4.428, 1.509]], "Si": [[9.707, 10.656, 3.836], [5.03, 8.889, 3.243], [1.33, 10.267, 5.369], [0.417, 5.43, 5.394], [8.973, 3.337, 1.773], [2.387, 0.588, 0.114], [10.026, 1.793, 7.523], [4.775, 6.069, 3.763], [9.185, 6.449, 7.271], [5.318, 1.405, 1.191]], "Sn": [[6.554, 9.006, 0.231], [8.636, 9.656, 8.207], [1.524, 6.511, 0.06], [3.984, 1.271, 4.308], [1.471, 9.429, 8.426], [7.86, 5.254, 4.29], [2.901, 1.666, 7.486], [3.877, 7.158, 8.409]], "Zn": [[8.04, 3.74, 7.055], [8.774, 6.47, 1.023], [5.166, 9.859, 7.987], [6.484, 7.51, 6.199], [6.982, 2.339, 3.903], [5.828, 2.265, 6.601], [8.283, 0.36, 1.69], [7.303, 10.326, 5.264], [3.882, 3.781, 2.51], [1.986, 5.78, 2.936], [3.153, 4.522, 6.032], [7.707, 1.847, 9.756], [4.5, 6.716, 0.916], [2.528, 7.678, 5.524], [8.162, 8.375, 3.214], [2.214, 3.692, 10.206], [10.579, 2.887, 4.679], [7.041, 6.324, 9.013], [10.342, 9.29, 0.674], [2.187, 9.079, 2.433], [1.296, 2.629, 2.026], [5.077, 2.781, 9.136], [9.862, 4.188, 9.6]]}}, "run_times": ["r²SCAN response to a field in our DFT code, 4 runs (100 to 103 atoms): 28 to 36 s each on one H100."]}